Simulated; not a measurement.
{"formula": "RhZn13", "space_group": "C2/m", "property": "surface energy and work function", "of": {"face": "(0 0 1)", "terminations": ["Zn, with Zn at 0.35 Å and 2 Zn at 0.99 Å beneath it as cut", "Zn, with 2 Zn at 0.64 Å beneath it as cut"]}, "method": {"name": "r²SCAN on a slab", "program": "dft", "known_error": "In our r²SCAN tests, work functions were 0.2 eV too low on average and up to 0.7 (37 faces of 16 crystals), and five elements' mean surface energies within 21% of measurement; compounds' are untested."}, "notes": ["The surface stress is rough: in our test on one face of a metal, it went from 0.8 to 1.9 N/m with the mesh and the thickness.", "The cut breaks 52.5 Zn–Zn (2.49 to 3.18 Å) and 2.5 Rh–Zn (2.54 Å) bonds per nm², for the two new faces together.", "The slab's two sides differ, so its energy and stress are their means, and any pair of numbers is in the order of the terminations.", "The slab is bare and stoichiometric. A learned potential (PET-OMat) chose its cut and starting positions, from which r²SCAN relaxed it, with its middle held. A reconstruction may have been missed, and no other thickness was tried."], "caution": "Some of these results are doubtful; see the notes after them.", "values": {"mean_surface_energy_J_per_m2": 0.98, "work_function_eV": [4.11, 4.18], "mean_tensile_surface_stress_averaged_over_directions_N_per_m": 1.1, "outer_atoms_move_out_from_slab_middle_A": [{"Zn": -0.9}, {"Zn": -0.44}]}, "structure": {"cell": {"a": 10.762, "b": 7.434, "c": 5.082, "beta": 101.08}, "sites": [["Rh", "2a", 0, 0, 0], ["Zn", "2c", 0, 0, 0.5], ["Zn", "4i", 0.2229, 0, 0.8637], ["Zn", "4i", 0.388, 0, 0.5697], ["Zn", "8j", 0.0799, 0.3042, 0.8237], ["Zn", "8j", 0.1798, 0.1815, 0.3022]], "relaxed_in": "r²SCAN", "starting_structure": "a calculated one from the Materials Project", "slab": {"atoms": 84, "thickness_A": 15.0, "surface_cell": {"a": 6.54, "b": 12.38, "gamma": 98.9}}}, "ground_state": {"method": "r²SCAN", "program": "dft", "energy_above_hull_meV_per_atom": 0, "magnetic_order": "none"}, "notes_on_the_results": {"notes": ["Relaxing forms new Zn–Zn bonds of 2.45 Å in place of severed ones.", "It moves Zn atoms by up to 2.3 Å, so the values are of a face that has rearranged, and may no longer end as it was cut.", "Another cut of this face gives 0.99 J/m²."]}, "run_times": {"this_property": ["The learned potential PET-OMat, first guess at the structure, which DFT may not use (14 atoms): 9 s on 4 vCPUs (AMD EPYC).", "The learned potential PET-OMat, screening and relaxations of candidate slabs, 3 runs (at most 112 atoms): from 73 s (1 face) to 7.7 min (15 faces) on 16 vCPUs (Intel Xeon), summing to 10 min.", "r²SCAN relaxation in a fixed cell, 4 runs (cell with vacuum): from 30 s (28 atoms, 40 k-points, 5 steps) to 3.4 min (84 atoms, 18 k-points, 5 steps) on 16 vCPUs (AMD EPYC), summing to 7.0 min.", "r²SCAN single point, 7 runs: from 31 s (28 atoms, 88 k-points, cell with vacuum) to 5.3 min (84 atoms, 45 k-points, cell with vacuum) on 16 vCPUs (AMD EPYC), summing to 13 min.", "Together these used 8.1 vCPU-hours.", "These runs were for 4 cuts of its faces together."]}}